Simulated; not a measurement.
{"formula": "KSr2YI8", "space_group": "P2/m", "property": "orbital make-up of the electronic states", "method": {"name": "r²SCAN+rVV10, with Löwdin's projections of the states", "program": "our DFT code", "known_error": "In our tests on 61 crystals, our DFT code and VASP agreed within 0.05 eV on a centre and 1 point on a share nine times in ten, but another choice of orbitals often changes a share by 10 to 60% of itself, and typically moves a centre by 0.1 eV, or by 0.3 for an early metal's d and 0.7 for a metal's p."}, "notes": ["Our DFT code projects the states on free atoms' orbitals, made orthogonal by Löwdin's method, and our own script averages over energy, so counts and shares are approximate.", "A shell's centre is the mean energy of the middle 80% of its filled states, over all its element's atoms, and its marks are the means around their 10% and 90% points. Its count includes its share of the bonds, so a formally empty shell has one too.", "Energies are from the valence-band top, and states are counted down to −17 eV. A shell may have gaps between its marks, so its centre is a mean and needn't be a level. Weight in a distant band can pull a mark far out, and the centre too.", "The shares of the highest filled and the lowest empty state are means over any states that are degenerate with them. Those within 0.3 eV can differ, since a flatter band nearby can outweigh that state.", "The rest of the states lies in shells that aren't named, such as most elements' outer s, or in no orbital, as between the atoms. Most metals' empty p shells aren't projected on, so their neighbours' counts and shares take in part of that weight.", "The empty d shell of Sr is projected on for the shares, and not for the counts.", "The d shells of Sr and Y are wide enough to take in part of the neighbours' states, so their weight in the filled states can be too high.", "These states are calculated without spin–orbit coupling, which would split I 5p.", "The remaining notes are on the crystal's structure and ground state.", "The gap of a halide in r²SCAN+rVV10 is typically 25 to 35% too narrow, by our tests.", "With spin–orbit coupling a gap in r²SCAN+rVV10 is usually too narrow, so it needn't be nearer the real one than the gap without."], "structure": {"cell": {"a": 7.227, "b": 9.729, "c": 7.704, "beta": 90.12}, "sites": [["K", "1a", 0, 0, 0], ["Sr", "2l", 0.5, 0.2496, 0.5], ["Y", "1b", 0, 0.5, 0], ["I", "2m", 0.252, 0, 0.6394], ["I", "2n", 0.2357, 0.5, 0.6651], ["I", "4o", 0.2469, 0.2801, 0.1475]], "relaxed_in": "r²SCAN+rVV10", "starting_structure": "a calculated one from the Alexandria database"}, "values": {"filled_shells": {"K 3p": {"electrons_per_atom": 6.0, "centre_eV": -12.43, "lower_mark_eV": -12.5, "upper_mark_eV": -12.2}, "Y 4d": {"electrons_per_atom": 1.7, "centre_eV": null, "lower_mark_eV": null, "upper_mark_eV": -0.9}, "I 5p": {"electrons_per_atom": 5.6, "centre_eV": -1.17, "lower_mark_eV": -2.2, "upper_mark_eV": -0.3}}, "shares_within_0.3_eV_of_the_valence_band_top_percent": {"I 5p": 96, "Sr 4d": 2, "Y 4d": 1, "the rest": 1}, "shares_within_0.3_eV_of_the_conduction_band_bottom_percent": {"Y 4d": 80, "I 5p": 8, "Sr 4d": 5, "the rest": 6}, "shares_of_the_highest_filled_state_percent": {"I 5p": 98, "Sr 4d": 2, "the rest": 1}, "shares_of_the_lowest_empty_state_percent": {"Y 4d": 81, "I 5p": 5, "Sr 4d": 3, "the rest": 11}}, "ground_state": {"method": "r²SCAN+rVV10", "program": "our DFT code", "energy_above_hull_meV_per_atom": 58, "magnetic_order": "none"}, "notes_on_the_results": {"notes": ["Part of Y 4d lies far down, among the s bands, which pull its lower mark down to −9.8 eV, and can pull its centre too, which comes out at −2.44 eV, so neither is given as a value.", "The highest energy at which K 3p holds most of the states is −12.38 eV, and the next band begins 0.55 eV above that."]}, "run_times": {"this_property": ["Our DFT code, r²SCAN+rVV10 single point with density of states, 2 runs (12 atoms, 48 k-points, 384-point k-mesh for the density of states): 61 s to 2.2 min each on 16 vCPUs (Intel Xeon).", "Of these, the runs added for the analysis of the shells (methods run: r²SCAN+rVV10) used 36 vCPU-minutes.", "Of these, the runs added for the analysis of the band edges (methods run: r²SCAN+rVV10) used 16 vCPU-minutes.", "A calculation may also rest on runs that weren't added for it."]}}